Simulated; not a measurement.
{"formula": "TiGe2", "space_group": "Fddd", "property": "electric field gradients and quadrupole couplings", "method": {"name": "r²SCAN", "program": "dft", "known_error": "In our tests on 74 crystals, 83 quadrupole couplings of various elements lay typically 10% from the measured ones, and within 25% four times in five, though small ones can be far off."}, "notes": ["The gradients are for atoms at rest. Vzz is the tensor's principal value of largest size. A coupling is the size of eQVzz/h, for the isotope's tabulated quadrupole moment Q (Stone, IAEA, INDC(NDS)-0833, 2021).", "The remaining notes are on the crystal's structure and ground state.", "A real form can lie above another if it is made at high pressure or temperature. DFT can also misrank two forms, as r²SCAN puts rutile above anatase, and hcp Co above bcc."], "caution": "Some of these results are doubtful; see the notes after them.", "values": {"sites": {"Ti": {"Vzz_1e21_V_per_m2": -1.93, "asymmetry": 0.4, "Vzz_axis": "along c", "isotope": "49Ti", "quadrupole_coupling_size_MHz": 11.5, "highest_NQR_line_MHz": 2.43}, "Ge": {"Vzz_1e21_V_per_m2": -10.5, "asymmetry": 0.44, "isotope": "73Ge", "quadrupole_coupling_size_MHz": 49.8, "highest_NQR_line_MHz": 8.17}}}, "structure": {"origin_choice": 2, "cell": {"a": 5.037, "b": 8.624, "c": 8.744}, "sites": [["Ti", "8a", 0.125, 0.125, 0.125], ["Ge", "16f", 0.125, 0.457, 0.125]], "relaxed_in": "r²SCAN", "starting_structure": "a calculated one from the Materials Project"}, "ground_state": {"method": "r²SCAN", "program": "dft", "energy_above_hull_meV_per_atom": 49, "magnetic_order": "none"}, "notes_on_the_results": {"notes": ["At Ge, a coarser mesh of k-points may change the gradient by up to a quarter, or by 0.04 × 10²¹ V/m² where it is small.", "The remaining notes are on the crystal's structure and ground state.", "Another structure of this formula, one built by analogy with a form of HfGe₂, in space group Cmcm, lies 10 meV per atom below the crystal."]}, "run_times": {"this_property": ["r²SCAN single point with electric field gradients, 2 runs (6 atoms): 8 s (13×13×13 k-mesh) and 9 s (17×17×17 k-mesh) on 16 vCPUs (AMD EPYC)."]}}